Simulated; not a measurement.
{"formula": "Co3Mn3V2O16", "space_group": "P1", "property": "electric field gradients and quadrupole couplings", "method": {"name": "r²SCAN+U (U = 2.3 eV on Co, 1.7 eV on Mn and 1 eV on V)", "program": "dft", "known_error": "In our tests on 74 crystals, none a known magnet or with a U, 83 quadrupole couplings lay typically 10% from the measured ones, but small ones can be far off, and in four salts with nearly degenerate d orbitals Fe's Mössbauer splittings were mostly 1.6 to 3 times too large."}, "notes": ["The gradients are for atoms at rest. Vzz is the tensor's principal value of largest size. A coupling is the size of eQVzz/h, for the isotope's tabulated quadrupole moment Q (Stone, IAEA, INDC(NDS)-0833, 2021). A site's number counts its element's sites in the structure's order.", "The gradients are those of the magnetic state, whose order, uneven filling of the orbitals or slight distortion can give a site a gradient or an asymmetry that the structure's symmetry forbids. Where it makes a site's atoms differ, the largest is given. An NQR line leaves out the hyperfine field of that order, which would split it.", "The remaining notes are on the crystal's structure and ground state.", "In our tests on oxides, the gap in r²SCAN with a U missed measured ones by 0.5 eV on average, and was about as often too wide as too narrow.", "r²SCAN+U can choose the wrong magnetic order, or give one to a crystal that really has none.", "With a U, an order of the d orbitals can distort a crystal far more than it really does."], "caution": "Some of these results are doubtful; see the notes after them.", "structure": {"cell": {"a": 5.62, "b": 5.638, "c": 8.711, "alpha": 88.95, "beta": 89.3, "gamma": 60.13}, "sites": [["Co", "1a", 0, 0, 0], ["Co", "1a", 0.1654, 0.6639, 0.4965], ["Co", "1a", 0.656, 0.1727, 0.4995], ["Mn", "1a", 0.4903, 0.9993, 0.9946], ["Mn", "1a", 0.6578, 0.6615, 0.4949], ["Mn", "1a", 0.9996, 0.4906, 0.9946], ["V", "1a", 0.1577, 0.1563, 0.7078], ["V", "1a", 0.4952, 0.4867, 0.2095], ["O", "1a", 0.1649, 0.1638, 0.109], ["O", "1a", 0.1757, 0.6567, 0.1155], ["O", "1a", 0.3085, 0.875, 0.8729], ["O", "1a", 0.3123, 0.3135, 0.8727], ["O", "1a", 0.343, 0.7964, 0.3737], ["O", "1a", 0.3474, 0.3568, 0.3747], ["O", "1a", 0.4803, 0.0037, 0.6149], ["O", "1a", 0.485, 0.5011, 0.6066], ["O", "1a", 0.6571, 0.6585, 0.1162], ["O", "1a", 0.658, 0.1718, 0.1172], ["O", "1a", 0.7854, 0.357, 0.3731], ["O", "1a", 0.8304, 0.8325, 0.8941], ["O", "1a", 0.832, 0.8343, 0.3967], ["O", "1a", 0.8715, 0.3119, 0.8733], ["O", "1a", 0.9961, 0.0053, 0.6156], ["O", "1a", 0.997, 0.4888, 0.6148]], "relaxed_in": "r²SCAN+U (U = 2.3 eV on Co, 1.7 eV on Mn and 1 eV on V)", "starting_structure": "a calculated one from the Alexandria database"}, "values": {"sites": {"Co1": {"Vzz_1e21_V_per_m2": -3.13, "asymmetry": 0.26, "isotope": "59Co", "quadrupole_coupling_size_MHz": 31.8, "highest_NQR_line_MHz": 6.76}, "Co2": {"Vzz_1e21_V_per_m2": -12.3, "asymmetry": 0.66, "isotope": "59Co", "quadrupole_coupling_size_MHz": 125, "highest_NQR_line_MHz": 25.6}, "Co3": {"Vzz_1e21_V_per_m2": -2.61, "asymmetry": 0.46, "isotope": "59Co", "quadrupole_coupling_size_MHz": 26.6, "highest_NQR_line_MHz": 5.56}, "Mn1": {"Vzz_1e21_V_per_m2": -4.17, "asymmetry": 0.49, "isotope": "55Mn", "quadrupole_coupling_size_MHz": 33.3, "highest_NQR_line_MHz": 9.57}, "Mn2": {"Vzz_1e21_V_per_m2": -2.99, "asymmetry": 0.13, "isotope": "55Mn", "quadrupole_coupling_size_MHz": 23.9, "highest_NQR_line_MHz": 7.14}, "Mn3": {"Vzz_1e21_V_per_m2": -4.02, "asymmetry": 0.32, "isotope": "55Mn", "quadrupole_coupling_size_MHz": 32.1, "highest_NQR_line_MHz": 9.44}, "V1": {"Vzz_1e21_V_per_m2": -1.47, "asymmetry": 0.48, "Vzz_axis": "at 77° to its shortest bond (to O)", "isotope": "51V", "quadrupole_coupling_size_MHz": 1.85, "highest_NQR_line_MHz": 0.387}, "V2": {"Vzz_1e21_V_per_m2": 1.51, "asymmetry": 0.9, "Vzz_axis": "at 28° to its shortest bond (to O)", "isotope": "51V", "quadrupole_coupling_size_MHz": 1.89, "highest_NQR_line_MHz": 0.37}, "O1": {"Vzz_1e21_V_per_m2": -2.48, "asymmetry": 0.17, "isotope": "17O", "quadrupole_coupling_size_MHz": 1.53, "highest_NQR_line_MHz": 0.457}, "O2": {"Vzz_1e21_V_per_m2": -5.51, "asymmetry": 0.35, "isotope": "17O", "quadrupole_coupling_size_MHz": 3.41, "highest_NQR_line_MHz": 1.0}, "O3": {"Vzz_1e21_V_per_m2": -5.27, "asymmetry": 0.67, "isotope": "17O", "quadrupole_coupling_size_MHz": 3.26, "highest_NQR_line_MHz": 0.911}, "O4": {"Vzz_1e21_V_per_m2": -6.23, "asymmetry": 0.53, "isotope": "17O", "quadrupole_coupling_size_MHz": 3.86, "highest_NQR_line_MHz": 1.1}, "O5": {"Vzz_1e21_V_per_m2": -8.47, "asymmetry": 0.74, "isotope": "17O", "quadrupole_coupling_size_MHz": 5.25, "highest_NQR_line_MHz": 1.45}, "O6": {"Vzz_1e21_V_per_m2": 7.21, "asymmetry": 0.89, "isotope": "17O", "quadrupole_coupling_size_MHz": 4.47, "highest_NQR_line_MHz": 1.2}, "O7": {"Vzz_1e21_V_per_m2": -5.75, "asymmetry": 0.34, "isotope": "17O", "quadrupole_coupling_size_MHz": 3.56, "highest_NQR_line_MHz": 1.04}, "O8": {"Vzz_1e21_V_per_m2": 3.5, "asymmetry": 0.64, "isotope": "17O", "quadrupole_coupling_size_MHz": 2.16, "highest_NQR_line_MHz": 0.608}, "O9": {"Vzz_1e21_V_per_m2": -6.4, "asymmetry": 0.4, "isotope": "17O", "quadrupole_coupling_size_MHz": 3.96, "highest_NQR_line_MHz": 1.15}, "O10": {"Vzz_1e21_V_per_m2": -4.66, "asymmetry": 0.4, "isotope": "17O", "quadrupole_coupling_size_MHz": 2.88, "highest_NQR_line_MHz": 0.84}, "O11": {"Vzz_1e21_V_per_m2": -5.87, "asymmetry": 0.66, "isotope": "17O", "quadrupole_coupling_size_MHz": 3.63, "highest_NQR_line_MHz": 1.02}, "O12": {"Vzz_1e21_V_per_m2": -4.92, "asymmetry": 0.1, "isotope": "17O", "quadrupole_coupling_size_MHz": 3.04, "highest_NQR_line_MHz": 0.911}, "O13": {"Vzz_1e21_V_per_m2": -4.95, "asymmetry": 0.78, "isotope": "17O", "quadrupole_coupling_size_MHz": 3.06, "highest_NQR_line_MHz": 0.839}, "O14": {"Vzz_1e21_V_per_m2": -5.68, "asymmetry": 0.66, "isotope": "17O", "quadrupole_coupling_size_MHz": 3.51, "highest_NQR_line_MHz": 0.984}, "O15": {"Vzz_1e21_V_per_m2": -5.08, "asymmetry": 0.35, "isotope": "17O", "quadrupole_coupling_size_MHz": 3.14, "highest_NQR_line_MHz": 0.921}, "O16": {"Vzz_1e21_V_per_m2": -7.6, "asymmetry": 0.36, "isotope": "17O", "quadrupole_coupling_size_MHz": 4.71, "highest_NQR_line_MHz": 1.38}}}, "ground_state": {"method": "r²SCAN+U", "program": "dft", "energy_above_hull_meV_per_atom": 97, "magnetic_order": "ferromagnetic", "kind_of_order_is_decided_in_this_method": false}, "notes_on_the_results": {"notes": ["By Löwdin's projections, V1's d orbitals hold 3.11 electrons, and dxy + dx²−y² − (dxz + dyz)/2 − dz² is −0.03, with z along the axis of Vzz; V2's d orbitals hold 3.10 electrons, and dxy + dx²−y² − (dxz + dyz)/2 − dz² is +0.03, with z along the axis of Vzz. These counts move charge from anions to cations, so they compare only between sites with like neighbours, and to about 0.03 electron. A positive imbalance makes Vzz more positive, but uneven p orbitals, which aren't counted, often outweigh it.", "Where the asymmetry is near 1, Vzz's sign and axis say little.", "The remaining notes are on the crystal's structure and ground state.", "The crystal's relaxation began in space group Cm with 24 atoms in the primitive cell, and didn't keep that symmetry.", "The magnetic order is undecided, since the lowest states are too close to rank with confidence.", "The electrons with a U may settle in several states, and this is the lowest that a search found in this cell."]}, "run_times": {"this_property": ["r²SCAN+U single point with electric field gradients (24 atoms, 224 k-points, spin-polarised): 6.2 min on 16 vCPUs (AMD EPYC).", "r²SCAN+U single point (24 atoms, 224 k-points, spin-polarised): 7.5 min on 16 vCPUs (AMD EPYC).", "Together these used 3.6 vCPU-hours."]}}